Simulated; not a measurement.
{"formula": "SrAu10In2", "space_group": "Fmmm", "property": "optical response and colour of a metal", "method": {"name": "r²SCAN", "program": "dft", "known_error": "In our tests on 21 metals, its reflectance near 633 nm missed the measured one by 4 percentage points in the median, but by 19 to 28 in copper, TiN and AuAl₂, and in an earlier test by 38 in VN."}, "notes": ["The spectrum is that of independent particles, without local fields or spin–orbit coupling. The free electrons' damping isn't calculated, but taken as 0.1 eV. The transitions between bands are smeared by 0.1 eV, and their lifetimes, which would smooth peaks and dips, are left out.", "A reflectance is a flat surface's at normal incidence, and the colour is that of its mirror reflection in daylight. They and ε are means over polarisations. The film is free-standing and has that mean ε, and the sunlight is AM1.5G. The sphere is far smaller than the wavelength, and a value for a range is a mean over photon energy.", "r²SCAN puts the filled d bands of Au too high, so any transitions from them begin too low, in a true metal by some tenths of an eV.", "The lowest plasmon is taken as the first energy at which ε₁ rises through zero with an ε₂ under 2, or under 5 if that zero is sharp."], "structure": {"cell": {"a": 5.879, "b": 12.657, "c": 14.123}, "sites": [["Sr", "4a", 0, 0, 0], ["Au", "8e", 0.25, 0.25, 0], ["Au", "16m", 0, 0.1092, 0.3918], ["Au", "16m", 0, 0.1732, 0.1681], ["In", "8d", 0.25, 0, 0.25]], "relaxed_in": "r²SCAN", "starting_structure": "a guess, made by putting other elements into a known structure and scaling its cell"}, "values": {"unscreened_plasma_energy_of_free_electrons_eV": 5.06, "least_unscreened_plasma_energy_over_polarisations_eV": 4.41, "polarisation_of_plasmon_and_onset": "along a", "lowest_plasmon_eV": null, "interband_onset_eV": null, "reflectance_percent": {"450 nm": 60, "550 nm": 74, "633 nm": 76, "650 nm": 77}, "permittivity_at_633_nm": {"ε1": -17, "ε2": 14}, "interband_ε2": {"0.5 eV": 84, "0.75 eV": 76, "1 eV": 53, "1.25 eV": 45, "1.5 eV": 29, "2 eV": 14, "3 eV": 6.7, "5 eV": 4.6}, "plasmonic_quality_−ε1/ε2_at_633_nm": 1.2, "colour_CIELAB": {"L*": 89, "a*": -3, "b*": 11, "C*": 11}, "sunlight_absorbed_by_an_opaque_piece_percent": 27, "daylight_through_a_10_nm_film_percent": 31, "width_of_hyperbolic_range_eV": 0.0, "absorption_of_a_small_sphere_in_water_um2_per_um3": {"400 to 700 nm": 24, "700 to 1350 nm": 2.8}, "mean_interband_ε2_from_800_to_2500_nm": 56}, "ground_state": {"method": "r²SCAN", "program": "dft", "energy_above_hull_meV_per_atom": 62, "magnetic_order": "none"}, "notes_on_the_results": {"notes": ["The free electrons' plasma energy is 5.06 eV (5.6 along a, 5.1 along b and 4.4 along c). The plasmon is given for light polarised along a, where the crystal conducts best. That polarisation's ε₁ first rises through zero at 6.98 eV, but with an ε₂ of 2.8 that is too damped to count as a plasmon. With such a loss a zero counts only if its width is under a fifth of its energy, and this one's width is 6.63 eV. That polarisation has no plasmon up to 22 eV.", "For light polarised along a, the ε₂ of the transitions between bands is already over 1 at 0.3 eV, the lowest energy that is looked at, so no onset is given.", "At 633 nm, depending on the polarisation, it reflects 78% along a, 78% along b and 73% along c, a contrast of 5 points.", "The absorption of a small sphere of it in water has no strong, clear peak between 0.5 and 5 eV, but rises to 95 μm² per μm³ by 5 eV. The sphere's plasmon needs ε₁ near −3.5 and a small ε₂.", "From 6.30 eV to 7.17 eV, ε₁ is negative for one polarisation and positive for another. But to count as hyperbolic it has to be larger in size than ε₂ in both, and no such range is 0.05 eV wide. Within that stretch it comes nearest at 6.84 eV, where ε is −0.07 + 3.0i along a, 0.19 + 3.4i along b and −0.16 + 3.3i along c."]}, "run_times": {"this_property": ["r²SCAN single point with independent-particle optics (13 atoms, 256 k-points, 128-point k-mesh for the optics, 196 bands, k·p interpolation between the k-points): 5.4 min on 4 vCPUs (Intel Xeon)."]}}